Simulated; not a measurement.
{"material": "amorphous SiO₂/largely crystalline HfO₂ with an oxide layer of 75% Te and 25% Ga", "family": "dipole layers between amorphous silica and largely crystalline hafnia", "design": {"dopant": "Ga", "codopant": "Te", "share": 75}, "added_cations_1e14_per_cm2": {"Ga": 1.81, "Te": 5.44}, "method": "Learned potentials made this structure. NEP89 quenched the two films, and PET-MAD relaxed them, and then, with every mass set to 25 u, melted the middle of the stack at 5000 K, held it at 3200 K for 4.5 ps, cooled it to 1400 K in 9 ps and then to 100 K, and relaxed it. r²SCAN in our DFT code at 500 eV (PAW, Γ point, dipole correction) then relaxed it for up to 12 steps, towards 0.12 eV/Å. Atoms tagged 0 stayed where the potentials put them, and those tagged 2 moved as one body. The undoped stacks' and crystalline oxides' values were calculated beforehand in our DFT code, with the same PAW files. A threshold shift is the vacuum step of a blank, which is the same stack with a layer of HfO₂, less this stack's.", "check_against_measurements": {"summary": "This method missed its check against measured shifts twice. At first, against the stack with no layer, only three of La, Al, Y, Mg and Sc had the right sign, where four were asked. The blank was brought in after that, and Ti, Ta, Sr and three lanthanides were tried, the last with Y standing in for them in the melt. Differences between layers were then 0.32 V off (root mean square), where 0.25 was allowed and predicting no change gives 0.44. Against the blank, ten of the 11 shifts were too negative, and two of the three measured as positive weren't reproduced. The most negative shift was about twice the largest reported for it, and for the four new elements with negative measured shifts, differences were no better than predicting none. So the check supports a large change's direction, and not its size. Most measured doses are unknown, and two values are inferred from abstracts. The other elements, and the gap, thickness and energy, are unchecked.", "properties": {"threshold shift": {"bar": "missed, with differences between layers 0.32 V off, where 0.25 was allowed and predicting no change gives 0.44, and two of three measured positive shifts not reproduced", "least_change_taken_as_resolved": "0.75 V"}}}, "limits": "There is no silicon channel, gate metal or fixed charge, and the layer was put at the interface by hand. The potentials have no explicit long-range electrostatics. PET-MAD's energies favour large dipoles more than r²SCAN's do, so it probably exaggerates differences between layers. The slab's free faces can set its gap. The melt's height is fixed by an assumed volume for each oxide, which the added thickness mostly repeats.", "zero_of_the_shifts": "The blank only adds HfO₂ to HfO₂, which should shift nothing, yet its vacuum step lies 0.26 ± 0.05 V from that of the stack with no layer, for an unknown cause. So the zero of these shifts is unsure by about that much, and those from the blank were mostly more negative than the measured ones.", "cells": 127, "threshold_shift_V": {"mean": -0.64, "standard_error": 0.068}, "added_thickness_angstrom": {"mean": 3.241, "standard_error": 0.028}, "slab_gap_r2SCAN_plus_HSE06_opening_eV": {"mean": 4.131, "standard_error": 0.06}, "energy_per_cation_from_crystalline_oxide_eV": {"mean": -0.128, "standard_error": 0.031}, "single_cells_shifts_V": [0.01, -1.13, -1.64, -1.07, 0.67, -0.23, -1.09, -0.76, -0.59, -2.07, -1.14, 0.29, -1.11, -0.91, -0.9, -1.4, -0.41, -1.43, 0.79, -0.38, -1.26, -0.95, -0.87, 0.01, 0.71, -1.23, -0.54, -0.47, -1.24, -0.17, -0.39, -1.39, -1.31, -1.44, -0.6, -0.97, -0.79, 0.07, -0.96, -2.36, -0.22, -0.23, -0.1, -1.68, -0.27, -1.16, 0.51, 1.19, -0.73, -0.44, -1.1, 0.44, 0.75, 0.43, -0.78, -0.43, 0.37, 0.75, -1.46, 0.25, -1.28, -0.51, -0.64, -1.14, -0.14, -1.24, -1.02, -1.84, -0.72, -1.23, 0.78, 1.06, -1.16, -0.04, -1.41, -0.71, -0.95, -0.59, 0.2, -1.09, -0.28, -0.75, -0.21, -1.24, -0.52, -1.54, -0.62, -1.11, -0.56, 0.22, -0.63, 1.13, 0.38, -1.22, -0.15, -1.72, -0.77, -1.23, -1.99, -0.8, -2.43, 0.01, -1.18, -0.36, -2.52, -0.81, -0.89, -0.65, -1.64, 0.35, -0.91, 0.46, -0.01, 0.06, -1.8, -0.14, -0.98, -1.93, 0.2, 0.05, -1.67, -0.1, -0.95, -0.08, -0.71, -0.44, -0.36], "report": "Means over 127 cells, each ± its standard error. Learned potentials melted, quenched and relaxed them, and r²SCAN relaxed their middles further.\nLeft out: 1 because the gap was under 0.2 eV.\nThreshold shift from the blank: −0.64 ± 0.07 V. Single cells scatter by 0.77 V, with quartiles of −1.16, −0.71 and −0.12 V.\nThat is a dipole of −0.23 ± 0.03 D for each added cation, counted positive where the hafnia's side is positive.\nFrom the stack with no layer, the shift would be −0.37 ± 0.07 V. The check against measurements didn't settle which zero is better.\nFormal ionic charges on the same atoms, with no electronic screening, would give −7.83 ± 0.56 V from the blank.\nIn 3 of the cells, HSE06 at fixed atoms moves the shift by −0.10 ± 0.02 V. That isn't included.\nNo measured shift was compared for Ga.\nNo measured shift was compared for Te.\nGa: effective coordination number 4.2, with Ga–O bonds of 1.87 Å. Of its oxygens, 27% also bind Si and 52% Hf. Its depths have a standard deviation of 2.3 Å.\nTe: effective coordination number 3.3, with Te–O bonds of 1.92 Å. Of its oxygens, 25% also bind Si and 54% Hf. Its depths have a standard deviation of 1.9 Å.\nAgainst the stack with no layer, Si–O–Si bridges change by −0.4 ± 0.2 a cell, and oxygens on just one Si by +1.0 ± 0.4. Against the blank, whose HfO₂ itself opens about two bridges, they change by +1.6 ± 0.2 and −3.1 ± 0.4.\nThickness added to the stack with no layer: +3.24 ± 0.03 Å. The melt was held 3.11 Å taller, by an assumed 42.8 Å³ for each added cation with its oxygen, so this thickness mostly repeats an input.\nGap of the whole slab: 4.13 ± 0.06 eV, against 5.09 in the blank. It is r²SCAN's mean of 3.19 eV, plus the 0.94 eV that HSE06 adds in 3 of the cells.\nIn r²SCAN the highest filled state lies 87% on O, 9% on Te, with 29% in the two unmelted outer layers. In r²SCAN the lowest empty state lies 48% on Te, 45% on O, with 2% in the two unmelted outer layers. A state's shares are as our DFT code divides it among the atoms, and another division would give other shares.\nEnergy to take in a cation from Ga₂O₃ (space group 12, relaxed in r²SCAN in VASP) and TeO₂ (space group 61, relaxed in r²SCAN in VASP): −0.13 ± 0.03 eV. It includes what the fast quench leaves in the glass.\nr²SCAN's root mean square force on the melted atoms was 0.25 eV/Å before it relaxed them. The largest force left in a cell has a median of 0.10 eV/Å, and is at most 1.75.", "run_times": ["melt and quench of 2 cells with the learned potential PET-MAD, 64 runs (167 atoms): 2,304 to 5,700 s each on 4 vCPUs (AMD EPYC, Intel Xeon).", "r²SCAN relaxation in our DFT code, 128 runs (167 atoms): 124 to 1,288 s each on 16 vCPUs (AMD EPYC, Intel Xeon).", "HSE06 single point in our DFT code, 3 runs (167 atoms): 437 to 602 s each on 16 vCPUs (AMD EPYC)."]}